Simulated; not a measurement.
{"formula": "HfTaC", "space_group": "P3m1", "property": "electric field gradients and quadrupole couplings", "method": {"name": "r²SCAN", "program": "dft", "known_error": "In our tests on 74 crystals, none a known magnet or with a U, 83 quadrupole couplings lay typically 10% from the measured ones, but small ones can be far off, and in four salts with nearly degenerate d orbitals Fe's Mössbauer splittings were mostly 1.6 to 3 times too large."}, "notes": ["The gradients are for atoms at rest. Vzz is the tensor's principal value of largest size. A coupling is the size of eQVzz/h, for the isotope's tabulated quadrupole moment Q (Stone, IAEA, INDC(NDS)-0833, 2021).", "Spin–orbit coupling is left out, which can move the gradients at and beside Hf and Ta. In our tests it moved some heavy elements' by next to nothing, and Bi's in Bi₂Se₃ by over half.", "The gradients are those of the magnetic state, whose order, uneven filling of the orbitals or slight distortion can give a site a gradient or an asymmetry that the structure's symmetry forbids. Where it makes a site's atoms differ, the largest is given. An NQR line leaves out the hyperfine field of that order, which would split it."], "caution": "Some of these results are doubtful; see the notes after them.", "structure": {"cell": {"a": 3.176, "c": 5.119}, "sites": [["Hf", "1a", 0, 0, 0], ["Ta", "1b", "1/3", "2/3", 0.4996], ["C", "1c", "2/3", "1/3", 0.2633]], "relaxed_in": "r²SCAN", "starting_structure": "a calculated one from the Alexandria database"}, "values": {"sites": {"Hf": {"Vzz_1e21_V_per_m2": -3.45, "asymmetry": 0.0, "Vzz_axis": "along c", "isotope": "177Hf", "quadrupole_coupling_size_MHz": 281, "highest_NQR_line_MHz": 60.2}, "Ta": {"Vzz_1e21_V_per_m2": -4.02, "asymmetry": 0.0, "isotope": "181Ta", "quadrupole_coupling_size_MHz": 308, "highest_NQR_line_MHz": 66.1}, "C": {"Vzz_1e21_V_per_m2": 0.07, "asymmetry": 0.0}}}, "ground_state": {"method": "r²SCAN", "program": "dft", "energy_above_hull_meV_per_atom": 78, "magnetic_order": "ferromagnetic", "kind_of_order_is_decided_in_this_method": false}, "notes_on_the_results": {"notes": ["At Ta and C, a coarser mesh of k-points may change the gradient by up to a quarter, or by 0.04 × 10²¹ V/m² where it is small.", "The remaining notes are on the crystal's structure and ground state.", "The magnetic order is undecided, since the lowest states are too close to rank with confidence. DFT often gives a metal weak moments that the real one lacks, so this one's may not be real."]}, "run_times": {"this_property": ["r²SCAN single point with electric field gradients, 2 runs (3 atoms, spin-polarised): 28 s (10,800 k-points) and 2.1 min (26,400 k-points) on 16 vCPUs (AMD EPYC)."]}}